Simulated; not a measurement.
{"formula": "HgAl2Se4", "space_group": "Fd-3m", "property": "band gap under pressure", "method": {"name": "r²SCAN, from cells of slightly less and more volume with the shape and atoms relaxed, at 0 K", "program": "dft", "known_error": "In our tests of r²SCAN on nine mostly stiff crystals without moments, the gap's dE/d ln V was on average 1.0 eV from the measured one and its dE/dP 7 meV per GPa, though a soft crystal's error per GPa can be many times that."}, "notes": ["The slopes leave out spin–orbit coupling, which can change them.", "The remaining notes are on the crystal's structure and ground state.", "A real form can lie above another if it is made at high pressure or temperature. DFT can also misrank two forms, as r²SCAN puts rutile above anatase, and hcp Co above bcc.", "With spin–orbit coupling a gap in r²SCAN is usually too narrow, so it needn't be nearer the real one than the gap without."], "caution": "The crystal's structure or ground state is in some doubt; see the notes after the results.", "structure": {"origin_choice": 2, "cell": {"a": 10.89}, "sites": [["Hg", "8a", 0.125, 0.125, 0.125], ["Al", "16d", 0.5, 0.5, 0.5], ["Se", "32e", 0.2642, 0.2642, 0.2642]], "relaxed_in": "r²SCAN", "starting_structure": "a calculated one from the Materials Project"}, "values": {"gap_slope_with_pressure_meV_per_GPa": 60.7, "gap_slope_with_log_volume_eV": -4.3, "least_direct_gap_slope_with_log_volume_eV": -4.29, "hydrostatic_bulk_modulus_GPa": 70.8}, "measured": ["Measured on HgAl2Se4 (defect chalcopyrite, I-4): bulk modulus 66 GPa.", "Measured on HgAl2Se4 (defect chalcopyrite, I-4): bulk modulus 66 GPa (second-order Birch-Murnaghan fit, high-pressure X-ray diffraction)."], "ground_state": {"method": "r²SCAN", "program": "dft", "energy_above_hull_meV_per_atom": 55, "band_gap_eV": 0.93, "band_gap_with_spin_orbit_eV": 0.83, "magnetic_order": "none"}, "notes_on_the_results": {"notes": ["With 2% less and more volume (steps of 0.02 in ln V), and the shape and atoms relaxed, the pressure changes by +1.48 and −1.35 GPa, which is a bulk modulus of 70.8 GPa.", "The r²SCAN gap changes by +83 meV when squeezed and by −89 meV when stretched, so dE/d ln V is −4.30 eV and dE/dP is 60.7 meV per GPa.", "The least direct gap changes by +83 meV when squeezed and by −89 meV when stretched, so its dE/d ln V is −4.29 eV and its dE/dP is 60.7 meV per GPa.", "The remaining notes are on the crystal's structure and ground state.", "The crystal lies 55 meV per atom above another structure of this formula, a measured one (COD 1537368) in space group I-4.", "Without spin–orbit coupling, a narrow gap in r²SCAN of a compound of Sb, Te, Hg or Tl can be too wide as well as too narrow."]}, "run_times": {"this_property": ["r²SCAN relaxation in a fixed cell, 3 runs (14 atoms, 5×5×5 k-mesh): from 7 s (1 step) to 10 s (3 steps) on 16 vCPUs (AMD EPYC), summing to 26 s.", "r²SCAN single point with band energies, 3 runs (14 atoms, bands at 10 k-points): from 9 s (3×3×3 k-mesh) to 12 s (4×4×4 k-mesh) on 4 vCPUs (AMD EPYC), summing to 33 s.", "Together these used 9.1 vCPU-minutes."]}}